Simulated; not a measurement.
{"subject": "A step of wet etching: the Al–As bond of AlCl₂(H₂O)–AsH₂, attacked in water by H₃O⁺ (hydrolysis), with 3 further water molecules", "context": "The cluster is a free molecule that stands for one site of AlAs, with no lattice to hold it. A metal starts with at most four neighbours here, fewer than it has in many solids, and so may react far more easily than its film. Its levels include its uptake of water, which is taken to be fast, so they aren't like for like with a nonmetal's. It can take up only the case's own few waters, which it shares with any second metal, so it may still have too few. The etchant is met in acid baths. Clusters and etchants are crossed systematically, so this needn't be a workable etch, and one step's rate isn't a film's etch rate.", "cluster_smiles": "[OH2]->[Al:1]([Cl])([Cl])[AsH2:2]", "etchant_smiles": "[OH3+:3]", "numbered_atoms": "1 is the centre, 2 leaves it, and 3 or an atom like it attacks. Protons on N, O, S and halogens are free to move, so the names are of the starting forms.", "total_charge": 1, "method": {"search": "A learned potential (OrbMol-v2), with a correction for the solvent that we fitted to DFT, searched at random for the complexes, intermediates and saddles, with protons passing directly or by way of the other molecules. It kept only paths on which the named etchant breaks the named bond, though a water may bind the centre too, and which leave the cluster's other bonds whole. So an attack by another of the molecules, on another bond or on a capping group may be faster. Most of that search ran on a quicker network that we taught to copy the potential, which then refined the lowest. A second search tried more of the waters on each metal, and other ways of sharing them and their protons, at the minima and saddles of the likelier paths, and a third did so again at those that then seemed to decide the barrier. DFT converged those that seemed clearly lower, and ωB97M-V chose among them. B3LYP-D4 binds each of a metal's ligands about 10 kJ/mol more weakly than ωB97M-V. That, and its liking for H₃O⁺, were then allowed for in choosing those forms, the paths and the side wells. All structures are closed shells, so no path by way of radicals, or of the solid's own electrons and holes, was searched.", "structures_and_vibrations": "B3LYP-D4 in PySCF, in a C-PCM continuum of water with SMD's radii (but at least 2 Å for metals), then converged the lowest candidates, followed each saddle downhill to both its ends by relaxations in short steps, and gave the vibrations, by differences of its forces. Its basis is def2-SVP on H to F, and def2-TZVP on heavier atoms without the main groups' f functions, with diffuse functions on N, chalcogens and halogens. Every structure, vibration and energy here is from DFT or beyond. ", "energies": "Final energies are single points by PySCF, in the def2-TZVPD basis with density fitting, in SMD's continuum of water at 25 °C, with SMD18's radii for Br and I and at least 2 Å for each metal. Elements past Kr have def2's scalar-relativistic core potentials, and there is no other relativity, no spin–orbit coupling and no counterpoise correction. The second continuum is C-PCM, with 1.2 times the van der Waals radii (1.32 Å for H, and at least 2.4 Å for metals) and no surface tensions. The values in a vacuum are on the same structures. There most ions with two or more negative charges don't bind their last electrons, which only the basis holds in. CCSD(T) is a composite estimate of its basis limit in a vacuum, with ωB97M-V's solvation energy added: Hartree–Fock in quadruple zeta, MP2's correlation extrapolated from triple and quadruple zeta (both by PySCF), and Psi4's DLPNO-CCSD(T) less its local MP2 in triple zeta, with its normal cut-offs, but for a tight one on pairs and looser ones on triples. The bases are jun-cc-pV(n+d)Z for H, B to F and Al to Cl, cc-pwCVnZ for the d block, and aug-cc-pwCVnZ less its highest diffuse shell for the heavier p block, with core potentials from Cu on. The d block's outer cores and the heavier p block's d shells are correlated, and other cores are frozen. On 14 small reactions of ours, the local approximation was 0.014 eV (0.6% of their mean size) from canonical CCSD(T) on average, and at most 0.04 eV (3%), and bound every complex a little too weakly.", "charges_and_bond_orders": "Charges, Wiberg's bond orders (both in intrinsic atomic orbitals) and frontier levels are ωB97M-V's in SMD. Atoms are numbered by their lines in that point's own structure, and angles are in degrees.", "free_energies": "A free energy adds to each method's energy the zero-point and thermal terms of a rigid rotor and harmonic oscillator, with Grimme's free-rotor entropy for soft modes, at 1 mol/L. Each state is the lowest arrangement that was found for it, with no symmetry number or entropy of conformers, so values are for one bond. Changes of conformer and of hydrogen bonds, the moves of protons away from an intermediate's centre or within the reactants' and products' complexes, and a metal's uptake of water are all taken to be fast.", "barriers_and_rates": "The barrier is the largest rise in free energy along the path, from the separate reactants, their complex, or any intermediate that is reached before that rise's top. B3LYP-D4, with estimated thermal terms, judges which minima off the path are so reached. But where such a minimum seemed deep enough to raise the barrier, and its way in lay within about 30 kJ/mol of that top, ωB97M-V at 25 °C settles it for all methods. Every method's barrier is along the path that is lowest by ωB97M-V, which needn't be its own lowest. Rates are Eyring's, with no tunnelling or recrossing. The continuum is that of pure water at 25 °C at every temperature, which is a rough stand-in for a hot or concentrated bath, and its own entropy is counted in the energy. Bringing molecules together costs a gas's entropy here, so a barrier from the separate reactants probably grows too fast with temperature, by roughly 15 kJ/mol in 100 K, and these rates give no reliable activation energy."}, "known_errors": "These calculations missed their check against measurements, in every method. On 31 measured rates of molecules in water, ωB97M-V's barriers are 13 kJ/mol (17%) off on average, which is over a hundredfold in rate. It orders 49 of 53 clearly different pairs of molecules' rates rightly, but its differences are about as far off as the measured ones are large. Against 19 etch rates of Si, Ge and their compounds, each taken as one site's barrier, it's 27 kJ/mol (30%) off, and orders only 16 of 21 clear pairs rightly, so it doesn't predict selectivities. Its 22 activation energies are 30 kJ/mol (51%) too low on average. No molecule tested an oxidation, fluoride's attack on Si, or any bond of Si or Ge but Si–O, and nothing tested HfO₂, ZrO₂, a low-k film or any III–V compound but AlN. For metals, ωB97M-V's barriers are 15 kJ/mol (29%) too low on average for eight exchanges on dissolved Al and Ga. Against nine etch rates of metals' oxides they are 44 (54%) too low, and order only 8 of 14 clear pairs rightly. Water's own path also runs in such a bath, so a barrier above water's doesn't mean that this etchant slows the step. In our own tests, three new searches in place of the one, with an earlier and less thorough way of following them up, moved 102 barriers by 4 kJ/mol (6%) on average, 13 of them by over 10, and by at most 26. Converging and vibrating the structures again in a triple-zeta basis on every atom moved 21 smaller cases' barriers by 1.2 kJ/mol (1.4%) on average, and by at most 4. The forces leave out the grid's response. Adding it, on a finer grid, moved 34 structures' free energies by 0.3 kJ/mol on average (0.4% of a typical barrier), and by at most 3.", "separate_reactants": {"about": "The zero of every level is the cluster alone at 1 mol/L, and the etchant together with its waters at 1 mol/L, each in the continuum. Its metal has taken up no more water there, so the other levels include any that it then binds.", "cluster": {"centre": "Al2", "centre's_charge": 0.99, "centre's_neighbours": [{"atoms": "Al2–As5", "group": "AsH₂, which leaves", "length_ang": 2.432, "bond_order": 0.9, "charge": -0.24}, {"atoms": "Al2–O1", "group": "OH₂", "length_ang": 1.892, "bond_order": 0.38, "charge": -0.7, "hydrogen_bonds_accepted": 0, "angle_from_the_leaving_atom": 106}, {"atoms": "Al2–Cl3", "group": "Cl", "length_ang": 2.174, "bond_order": 0.79, "charge": -0.47, "hydrogen_bonds_accepted": 0, "angle_from_the_leaving_atom": 114}, {"atoms": "Al2–Cl4", "group": "Cl", "length_ang": 2.169, "bond_order": 0.79, "charge": -0.47, "hydrogen_bonds_accepted": 0, "angle_from_the_leaving_atom": 120}], "highest_filled_eV": -8.731, "lowest_empty_eV": 0.503}, "etchant_with_its_waters": {"molecules": "H₃O⁺ + 3 H₂O", "highest_filled_eV": -12.24, "imaginary_modes_counted_as_real_per_cm": ["30i"]}}, "mechanism": "hydrolysis, in which the metal's uptake of water isn't counted as a step of its own", "lowest_path_found": [{"point": "the reactants' complex", "molecules": "AlAsH₄OCl₂ + H₃O⁺ + 3 H₂O", "free_energy_at_25_C_kJ_per_mol": {"ωB97M-V": 22.6, "PBE0-D3(BJ)": 13.4, "r²SCAN-D4": 16.5, "LC-ωPBE-D3(BJ)": 20.6, "ωB97M-V in C-PCM": 34.0}, "energy_without_thermal_terms_by_ωB97M-V_kJ_per_mol": -51.0, "centre": "Al2", "centre's_charge": 0.99, "centre's_neighbours": [{"atoms": "Al2–As5", "group": "AsH₂, which leaves", "length_ang": 2.44, "bond_order": 0.85, "charge": -0.24}, {"atoms": "Al2–O1", "group": "OH₂", "length_ang": 1.856, "bond_order": 0.4, "charge": -0.74, "hydrogen_bonds_accepted": 0, "angle_from_the_leaving_atom": 107}, {"atoms": "Al2–Cl3", "group": "Cl", "length_ang": 2.172, "bond_order": 0.79, "charge": -0.47, "hydrogen_bonds_accepted": 0, "angle_from_the_leaving_atom": 117}, {"atoms": "Al2–Cl4", "group": "Cl", "length_ang": 2.171, "bond_order": 0.79, "charge": -0.47, "hydrogen_bonds_accepted": 0, "angle_from_the_leaving_atom": 114}]}, {"point": "saddle 1", "what": "Between the two ends of its descents, H18 moves from O7 to As5.", "unstable_mode_per_cm": "1082i", "that_mode_mostly_changes": ["O7–H18", "As5–H18"], "free_energy_at_25_C_kJ_per_mol": {"ωB97M-V": 45.3, "PBE0-D3(BJ)": 28.5, "r²SCAN-D4": 26.6, "LC-ωPBE-D3(BJ)": 34.0, "ωB97M-V in C-PCM": 49.8}, "energy_without_thermal_terms_by_ωB97M-V_kJ_per_mol": -12.4, "centre": "Al2", "centre's_charge": 1.05, "centre's_neighbours": [{"atoms": "Al2–As5", "group": "AsH₃, which leaves", "length_ang": 2.453, "bond_order": 0.75, "charge": 0.02}, {"atoms": "Al2–O1", "group": "OH₂", "length_ang": 1.823, "bond_order": 0.43, "charge": -0.76, "hydrogen_bonds_accepted": 0, "angle_from_the_leaving_atom": 106}, {"atoms": "Al2–Cl3", "group": "Cl", "length_ang": 2.155, "bond_order": 0.81, "charge": -0.46, "hydrogen_bonds_accepted": 0, "angle_from_the_leaving_atom": 112}, {"atoms": "Al2–Cl4", "group": "Cl", "length_ang": 2.157, "bond_order": 0.81, "charge": -0.46, "hydrogen_bonds_accepted": 0, "angle_from_the_leaving_atom": 113}], "other_changing_bonds": [{"atoms": "As5–H18", "length_ang": 1.74, "bond_order": 0.57}, {"atoms": "O7–H18", "length_ang": 1.287, "bond_order": 0.35}], "other_imaginary_modes_counted_as_real_per_cm": ["8i"]}, {"point": "intermediate 1", "what": "an intermediate with the bond whole, and no new group other than water on the metal", "molecules": "AlAsH₉O₃Cl₂⁺ + 2 H₂O", "free_energy_at_25_C_kJ_per_mol": {"ωB97M-V": -61.0, "PBE0-D3(BJ)": -45.9, "r²SCAN-D4": -55.0, "LC-ωPBE-D3(BJ)": -63.1, "ωB97M-V in C-PCM": -63.7}, "energy_without_thermal_terms_by_ωB97M-V_kJ_per_mol": -131.4, "centre": "Al2", "centre's_charge": 1.08, "centre's_neighbours": [{"atoms": "Al2–As5", "group": "AsH₃, which leaves", "length_ang": 2.652, "bond_order": 0.49, "charge": 0.3}, {"atoms": "Al2–O1", "group": "OH₂", "length_ang": 1.971, "bond_order": 0.33, "charge": -0.71, "hydrogen_bonds_accepted": 0, "angle_from_the_leaving_atom": 88}, {"atoms": "Al2–Cl3", "group": "Cl", "length_ang": 2.27, "bond_order": 0.66, "charge": -0.54, "hydrogen_bonds_accepted": 0, "angle_from_the_leaving_atom": 89}, {"atoms": "Al2–Cl4", "group": "Cl", "length_ang": 2.268, "bond_order": 0.65, "charge": -0.54, "hydrogen_bonds_accepted": 0, "angle_from_the_leaving_atom": 91}, {"atoms": "Al2–O8", "group": "OH₂", "length_ang": 1.942, "bond_order": 0.35, "charge": -0.71, "hydrogen_bonds_accepted": 0, "angle_from_the_leaving_atom": 175}, {"atoms": "Al2–O9", "group": "OH₂", "length_ang": 1.939, "bond_order": 0.36, "charge": -0.72, "hydrogen_bonds_accepted": 0, "angle_from_the_leaving_atom": 88}]}, {"point": "saddle 2", "what": "Between the two ends of its descents, Al2–As5 breaks.", "unstable_mode_per_cm": "37i", "that_mode_mostly_changes": ["Al2–As5"], "free_energy_at_25_C_kJ_per_mol": {"ωB97M-V": -65.0, "PBE0-D3(BJ)": -47.2, "r²SCAN-D4": -60.2, "LC-ωPBE-D3(BJ)": -60.4, "ωB97M-V in C-PCM": -65.3}, "energy_without_thermal_terms_by_ωB97M-V_kJ_per_mol": -126.3, "note": "By ωB97M-V, with the thermal terms, it lies under a neighbouring minimum, and so is no barrier from that side.", "centre": "Al2", "centre's_charge": 1.19, "centre's_neighbours": [{"atoms": "Al2–As5", "group": "AsH₃, which leaves", "length_ang": 3.293, "bond_order": 0.18, "charge": 0.17}, {"atoms": "Al2–O1", "group": "OH₂", "length_ang": 1.875, "bond_order": 0.4, "charge": -0.73, "hydrogen_bonds_accepted": 0, "angle_from_the_leaving_atom": 78}, {"atoms": "Al2–Cl3", "group": "Cl", "length_ang": 2.239, "bond_order": 0.69, "charge": -0.52, "hydrogen_bonds_accepted": 0, "angle_from_the_leaving_atom": 80}, {"atoms": "Al2–Cl4", "group": "Cl", "length_ang": 2.2, "bond_order": 0.74, "charge": -0.5, "hydrogen_bonds_accepted": 0, "angle_from_the_leaving_atom": 176}, {"atoms": "Al2–O8", "group": "OH₂", "length_ang": 1.925, "bond_order": 0.35, "charge": -0.69, "hydrogen_bonds_accepted": 0, "angle_from_the_leaving_atom": 78}, {"atoms": "Al2–O9", "group": "OH₂", "length_ang": 1.909, "bond_order": 0.37, "charge": -0.72, "hydrogen_bonds_accepted": 0, "angle_from_the_leaving_atom": 82}], "other_imaginary_modes_counted_as_real_per_cm": ["23i"]}, {"point": "the products' complex", "molecules": "AlH₈O₄Cl₂⁺ + AsH₃ + H₂O", "free_energy_at_25_C_kJ_per_mol": {"ωB97M-V": -91.5, "PBE0-D3(BJ)": -66.8, "r²SCAN-D4": -84.3, "LC-ωPBE-D3(BJ)": -82.3, "ωB97M-V in C-PCM": -97.9}, "energy_without_thermal_terms_by_ωB97M-V_kJ_per_mol": -157.5, "centre": "Al2", "centre's_charge": 1.22, "centre's_neighbours": [{"atoms": "Al2–As5", "group": "AsH₃, which leaves", "length_ang": 4.635, "bond_order": 0, "charge": 0.13}, {"atoms": "Al2–O1", "group": "OH₂", "length_ang": 1.952, "bond_order": 0.34, "charge": -0.71, "hydrogen_bonds_accepted": 0}, {"atoms": "Al2–Cl3", "group": "Cl", "length_ang": 2.265, "bond_order": 0.66, "charge": -0.54, "hydrogen_bonds_accepted": 0}, {"atoms": "Al2–Cl4", "group": "Cl", "length_ang": 2.265, "bond_order": 0.66, "charge": -0.54, "hydrogen_bonds_accepted": 0}, {"atoms": "Al2–O6", "group": "OH₂", "length_ang": 1.968, "bond_order": 0.33, "charge": -0.69, "hydrogen_bonds_accepted": 0}, {"atoms": "Al2–O8", "group": "OH₂", "length_ang": 1.954, "bond_order": 0.34, "charge": -0.71, "hydrogen_bonds_accepted": 0}, {"atoms": "Al2–O9", "group": "OH₂", "length_ang": 1.947, "bond_order": 0.35, "charge": -0.69, "hydrogen_bonds_accepted": 0}]}], "barrier": {"at_25_C_kJ_per_mol": {"ωB97M-V": 45.3, "PBE0-D3(BJ)": 28.5, "r²SCAN-D4": 26.6, "LC-ωPBE-D3(BJ)": 34.0, "ωB97M-V in C-PCM": 49.8}, "range_over_the_methods_kJ_per_mol": 23.2, "that_range_as_percent_of_ωB97M-V's_barrier": 51, "by_ωB97M-V_it_runs": "from the separate reactants to saddle 1", "its_parts_by_ωB97M-V_kJ_per_mol": {"energy_in_a_vacuum": -29.9, "the_continuum": 17.5, "zero_point_energy": -0.8, "thermal_enthalpy": -4.5, "minus_T_times_entropy": 63.0}, "the_same_rise_by_the_structures'_B3LYP-D4_kJ_per_mol": 26.9}, "rates": [{"celsius": 25, "barrier_by_ωB97M-V_kJ_per_mol": 45.3, "log10_of_the_rate_per_second_with_1_mol_per_L_of_etchant": {"ωB97M-V": 4.9, "PBE0-D3(BJ)": 7.8, "r²SCAN-D4": 8.1, "LC-ωPBE-D3(BJ)": 6.8, "ωB97M-V in C-PCM": 4.1}}, {"celsius": 80, "barrier_by_ωB97M-V_kJ_per_mol": 56.7, "log10_of_the_rate_per_second_with_1_mol_per_L_of_etchant": {"ωB97M-V": 4.5, "PBE0-D3(BJ)": 7.0, "r²SCAN-D4": 7.3, "LC-ωPBE-D3(BJ)": 6.1, "ωB97M-V in C-PCM": 3.8}}, {"celsius": 160, "barrier_by_ωB97M-V_kJ_per_mol": 73.1, "log10_of_the_rate_per_second_with_1_mol_per_L_of_etchant": {"ωB97M-V": 4.1, "PBE0-D3(BJ)": 6.2, "r²SCAN-D4": 6.4, "LC-ωPBE-D3(BJ)": 5.5, "ωB97M-V in C-PCM": 3.6}}], "net_reaction": {"about": "That bond's reaction with the neutral reagent, between separate molecules in the continuum with no explicit water, each at 1 mol/L but for water, which is pure. Against eight measured equilibria, ωB97M-V's net reactions are 28 kJ/mol (109%) too favourable for the four in which HF replaces a borate's OH, and 6 (47%) off on average for the rest.", "smiles": "O + [OH2]->[Al]([Cl])([Cl])[AsH2] >> [AsH3] + [OH][Al](<-[OH2])([Cl])[Cl]", "free_energy_at_25_C_kJ_per_mol": {"ωB97M-V": -81.6, "PBE0-D3(BJ)": -67.8, "r²SCAN-D4": -82.5, "LC-ωPBE-D3(BJ)": -74.2, "CCSD(T)": -80.0, "ωB97M-V in C-PCM": -84.1}, "energy_without_thermal_terms_by_ωB97M-V_kJ_per_mol": -62.5}, "starts_in_the_search": 10211, "series": ["AlCl₂(H₂O) bound to an element of group V, in which what changes is the group that leaves", "AlCl₂(H₂O)–AsH₂ with each etchant"], "structures_ang": {"the separate cluster": ["O 1.563 0.626 0.240", "Al -0.317 0.415 0.195", "Cl -1.082 2.288 -0.600", "Cl -0.775 0.290 2.311", "As -0.726 -1.506 -1.238", "H 2.083 0.505 -0.577", "H 2.002 1.318 0.768", "H -2.233 -1.429 -0.996", "H -0.516 -2.506 -0.104"], "the reactants' complex": ["O 1.610 0.437 0.731", "Al 0.970 2.162 0.488", "Cl 2.708 3.285 -0.172", "Cl 0.402 2.774 2.492", "As -0.906 2.003 -1.065", "O 0.216 -1.189 2.299", "O 1.260 -1.006 -1.472", "O -0.674 -2.068 -0.026", "O -2.786 -0.775 -0.538", "H 1.147 -0.137 1.411", "H 1.627 -0.112 -0.108", "H -1.044 3.494 -1.340", "H -0.029 1.747 -2.288", "H -0.393 -1.796 0.903", "H -0.439 -0.751 2.870", "H 0.684 -1.822 2.869", "H 1.930 -1.582 -1.876", "H 0.947 -0.416 -2.179", "H -1.556 -1.558 -0.253", "H 0.044 -1.725 -0.646", "H -3.248 -1.095 -1.331", "H -2.469 0.128 -0.767"], "saddle 1": ["O -0.780 -0.492 1.595", "Al -0.082 1.049 2.274", "Cl -1.769 2.190 2.980", "Cl 1.233 0.451 3.877", "As 1.087 2.156 0.423", "O 0.881 -2.144 0.389", "O 0.615 1.196 -2.407", "O -2.451 -0.316 -0.328", "O -0.376 -1.195 -1.897", "H -0.127 -1.163 1.223", "H -1.519 -0.414 0.880", "H 0.852 3.637 0.578", "H 2.554 2.113 0.765", "H -3.203 -0.928 -0.276", "H 0.818 -3.089 0.606", "H 1.820 -1.917 0.493", "H 1.477 1.119 -2.853", "H 0.843 1.640 -1.221", "H -1.857 -0.679 -1.029", "H 0.275 0.257 -2.275", "H -0.429 -1.837 -2.622", "H 0.135 -1.633 -1.175"], "intermediate 1": ["O 0.960 -0.861 1.130", "Al -0.085 -1.005 -0.535", "Cl -1.215 -0.975 -2.504", "Cl 0.609 -3.160 -0.668", "As 2.075 -0.167 -1.827", "O 1.440 1.755 1.402", "O -3.095 0.734 0.622", "O -1.637 -1.505 0.520", "O -0.526 0.858 -0.221", "H 1.298 0.038 1.382", "H 1.685 -1.497 1.241", "H 3.415 -0.168 -1.134", "H 2.097 1.233 -2.386", "H 2.230 2.147 0.996", "H -1.453 1.050 0.067", "H 1.298 2.240 2.231", "H -3.390 1.107 1.469", "H -2.346 -0.814 0.628", "H -2.073 -2.347 0.311", "H -3.827 0.879 0.000", "H 0.090 1.382 0.350", "H 2.451 -0.925 -3.074"], "saddle 2": ["O -1.900 -0.062 -0.439", "Al -0.658 1.027 -1.328", "Cl -1.717 2.876 -0.640", "Cl -1.277 0.856 -3.432", "As 0.444 1.167 1.773", "O 1.437 -1.920 0.591", "O -1.299 -2.157 0.887", "O 0.949 2.069 -1.511", "O 0.532 -0.464 -1.405", "H -1.656 -0.924 0.069", "H -2.632 0.369 0.031", "H 0.926 2.529 2.254", "H -0.662 1.064 2.813", "H 2.020 -2.650 0.327", "H 0.338 -1.136 -2.079", "H 1.892 -1.460 1.315", "H -1.629 -2.973 0.479", "H -0.317 -2.222 0.856", "H 1.032 2.942 -1.091", "H 1.817 1.629 -1.471", "H 0.906 -0.950 -0.607", "H 1.456 0.391 2.608"], "the products' complex": ["O -0.563 -1.874 -0.122", "Al -0.763 -0.062 0.576", "Cl -0.962 1.887 1.713", "Cl -2.273 0.366 -1.057", "As 0.212 3.270 -2.495", "O -2.095 -0.863 1.783", "O 1.834 -2.713 0.705", "O 0.623 -0.619 1.836", "O 0.670 0.559 -0.587", "H 0.301 -2.345 0.022", "H -0.824 -2.006 -1.048", "H 1.268 4.312 -2.829", "H -0.302 3.155 -3.921", "H 1.254 -1.341 1.575", "H -2.748 -0.274 2.196", "H -2.574 -1.655 1.484", "H 1.955 -3.555 1.173", "H -0.835 4.289 -2.072", "H 2.616 -2.607 0.139", "H 1.122 0.072 2.299", "H 0.525 1.352 -1.164", "H 1.559 0.652 -0.205"]}, "run_times": ["search by a learned potential (OrbMol-v2) plus a model of solvation, 5 runs (13 to 22 atoms): 116 to 1,508 s each on 16 vCPUs (AMD EPYC, Intel Xeon).", "convergence of saddles, with the descents to their ends, by B3LYP-D4 in C-PCM water, in PySCF, 2 runs (22 atoms): 540 to 543 s each on 8 vCPUs (AMD EPYC).", "relaxation of the lowest candidates by B3LYP-D4 in C-PCM water, in PySCF, 4 runs (22 atoms): 240 to 642 s each on 8 vCPUs (AMD EPYC).", "vibrations by B3LYP-D4 in C-PCM water, in PySCF, 6 runs (22 atoms): 559 to 763 s each on 16 vCPUs (AMD EPYC).", "def2-TZVPD single points in PySCF, in four functionals in SMD water, and in ωB97M-V also in C-PCM and a vacuum, 11 runs (3 to 22 atoms): 18 to 793 s each on 4 vCPUs (AMD EPYC, Intel Xeon).", "search by a learned potential (OrbMol-v2) plus a model of solvation, 4 runs (3 to 9 atoms): 10 to 178 s each on 4 vCPUs (AMD EPYC).", "relaxation of the lowest candidates by B3LYP-D4 in C-PCM water, in PySCF, 5 runs (3 to 13 atoms): 17 to 127 s each on 4 vCPUs (AMD EPYC).", "vibrations by B3LYP-D4 in C-PCM water, in PySCF, 5 runs (3 to 13 atoms): 7 to 166 s each on 4 vCPUs (AMD EPYC, Intel Xeon)."]}